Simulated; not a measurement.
{"material": "amorphous Ga₄₅In₄₅Zn₁₀ oxide", "nominal_atomic_percent": {"Ga": 18.37, "In": 18.37, "O": 59.18, "Zn": 4.08}, "how_its_cells_were_made": "The learned potential PET-MAD-S 1.6 cooled 6 melts of about 98 atoms (starting temperature 3200 to 3600 K) at 70 to 80 K/ps, with its pressure corrected to DFT's, to 45% of their starting temperature, and then to 300 K in a few ps. VASP, in r²SCAN+rVV10 without spin, then relaxed each glass's atoms and volume at 0 K. Springs kept the hot anions from pairing. So fast a quench leaves more disorder than a real glass has, and the composition may really crystallise or unmix.", "cell": "Number 6 of 6. One cell's values scatter about the glass's.", "atoms_in_the_cell": {"Ga": 18, "In": 18, "O": 58, "Zn": 4}, "structure": {"method": "A learned potential's quench, last relaxed in r²SCAN+rVV10 by our DFT code.", "cubic_cell_side_angstrom": 10.62, "positions_angstrom": {"Ga": [[7.63, 7.54, 6.88], [6.05, 3.32, 3.59], [0.77, 9.36, 1.7], [2.64, 0.81, 1.21], [9.15, 6.63, 4.48], [2.42, 5.34, 7.96], [9.69, 9.55, 5.01], [0.18, 7.54, 7.09], [2.22, 4.02, 0.04], [0.72, 1.43, 3.82], [5.81, 0.84, 1.35], [4.19, 8.22, 6.65], [3.72, 2.66, 6.01], [4.39, 8.52, 1.46], [7.9, 6.13, 9.76], [5.29, 5.56, 7.94], [6.91, 6.17, 2.03], [0.97, 1.4, 9.46]], "In": [[1.65, 10.43, 6.73], [2.0, 7.64, 4.03], [4.86, 5.67, 4.96], [10.05, 4.25, 8.86], [4.51, 2.38, 9.16], [7.75, 3.94, 6.55], [8.47, 9.07, 1.36], [6.19, 8.89, 9.48], [10.42, 5.78, 1.89], [2.76, 4.13, 2.99], [8.05, 1.24, 3.58], [8.0, 1.75, 9.65], [3.63, 10.6, 4.04], [6.39, 8.82, 4.02], [9.34, 9.48, 8.86], [2.94, 9.01, 9.46], [0.71, 4.3, 5.58], [6.5, 0.54, 6.62]], "O": [[10.37, 9.4, 6.93], [7.3, 9.38, 7.65], [6.7, 2.25, 2.28], [10.36, 8.83, 0.17], [6.67, 5.38, 0.42], [4.36, 4.5, 9.11], [9.77, 5.85, 10.45], [8.01, 10.37, 10.26], [7.08, 10.27, 2.5], [5.96, 7.72, 2.32], [1.09, 7.49, 2.15], [2.72, 8.86, 5.72], [9.86, 3.35, 6.71], [4.53, 9.25, 8.11], [6.04, 1.74, 10.32], [3.03, 2.2, 10.59], [5.59, 7.56, 5.62], [0.8, 1.0, 0.64], [7.65, 1.95, 7.61], [8.2, 8.29, 5.02], [1.57, 3.0, 4.19], [10.02, 0.9, 8.58], [2.53, 9.56, 0.8], [4.86, 1.86, 7.23], [8.34, 0.27, 5.41], [9.82, 2.04, 3.03], [4.26, 7.53, 10.51], [1.73, 0.16, 2.91], [2.58, 3.92, 6.72], [6.49, 6.88, 8.35], [7.19, 2.72, 4.9], [3.76, 6.48, 7.26], [5.7, 4.56, 6.5], [7.65, 7.81, 10.55], [9.86, 9.59, 2.94], [5.2, 9.9, 0.46], [0.1, 7.73, 5.09], [1.02, 4.07, 1.52], [1.19, 3.22, 9.18], [0.22, 0.52, 5.31], [9.25, 3.08, 10.48], [8.17, 5.94, 5.9], [2.89, 5.8, 4.29], [10.37, 5.29, 3.98], [2.24, 0.3, 8.64], [4.16, 1.06, 2.28], [8.05, 4.7, 8.55], [8.6, 6.75, 2.59], [1.95, 5.65, 9.73], [3.72, 8.67, 3.19], [4.34, 3.39, 4.35], [0.7, 5.72, 7.19], [5.47, 10.39, 5.01], [3.63, 4.56, 1.24], [6.17, 5.14, 3.39], [2.84, 1.1, 5.57], [1.4, 8.04, 8.48], [9.17, 7.44, 8.08]], "Zn": [[9.48, 1.4, 6.71], [4.73, 5.65, 0.15], [0.56, 7.13, 9.99], [10.32, 2.55, 1.28]]}}, "density": {"method": "The volume that VASP's r²SCAN+rVV10 gave after the learned potential's quench.", "known_error": "It was 4% from the measured density (root mean square) in 45 oxide glasses and dense films.", "g_per_cm3": 6.25}, "thermal_conductivity": {"method": "Calculated by the harmonic theory of Allen and Feldman, in r²SCAN+rVV10 without spin, by our plane-wave PAW DFT code. That relaxed the cell's atoms again at its volume, to 0.003 eV/Å, and found its force constants by perturbation theory, at 500 eV and Γ. They were interpolated to 4×4×4 wavevectors, with the long-ranged forces of the Born charges. A mode's diffusivity sums its couplings to the others by the heat flux, and we gave that sum's delta function a Gaussian's standard deviation of 1 meV, which is four spacings of the lower half of the modes. The modes have Bose–Einstein statistics, and the structure is frozen at every temperature. Anharmonicity, the long free paths of sound waves, any electrons' heat and a film's interfaces are left out.", "known_error": "It usually reads low, and it failed its check on films. For about 55 bulk oxide glasses at room temperature, it gave a median 0.8 of the measured value, and 0.65 to 1.1 for eight in ten. About a quarter of those were measured as diffusivities, which we multiplied by our own heat capacities. For 19 oxide and nitride films the median was 0.8 too, but that range was 0.5 to 1.6, and it predicted the changes between one laboratory's films no better than assuming none. In–Zn and In–Ga–Zn oxides read 0.45 to 0.75, and no oxide of Hf or Zr could be checked. Other temperatures are nearly unchecked, and the cold values can be much lower still, as Si₃N₄'s was at 100 K.", "cautions": ["Some of these results are doubtful; see the notes after them."], "at_300_k_w_per_m_k": 0.836, "along_x_y_and_z_at_300_k_w_per_m_k": [0.787, 0.808, 0.915], "by_temperature_w_per_m_k": {"100 K": 0.47, "150 K": 0.619, "200 K": 0.72, "250 K": 0.789, "300 K": 0.836, "400 K": 0.894, "500 K": 0.926, "600 K": 0.944}, "notes_on_the_results": {"cautions": ["In this cell, the Bragg reflections are near or over our limit for a glass, so there may be some crystalline order."]}}, "dielectric_response": {"method": "Perturbation theory in r²SCAN+rVV10 by our DFT code, on a shifted 2×2×2 mesh, with the ions' part from the harmonic modes at Γ. One soft mode can dominate that part in a cell.", "known_error": "These weren't themselves checked against measurements. In 356 oxide cells both constants were a median 2% above those of a method in VASP, whose static constant erred by about 25% against measured oxides. That one was 1.6 to 1.8 times too high for five of nine films with much La or Zr, and only 0.4 to 0.6 of the four highest measured constants, those of Nb₂O₅, SrTa₂O₆, LaLuO₃ and a bismuth borate.", "electronic_dielectric_constant": 4.16, "static_dielectric_constant": 15.7, "mean_born_charges_e": {"Ga": 3.01, "In": 3.25, "O": -2.09, "Zn": 2.14}}, "run_times": ["r²SCAN+rVV10 relaxation, perturbation theory with a field and Allen–Feldman sums in our DFT code (98 atoms): 626 s on 16 vCPUs (AMD EPYC)."]}